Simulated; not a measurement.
{"formula": "CrMnPd6", "space_group": "P4/mmm", "property": "magnetic ground state among collinear orders", "method": {"name": "r²SCAN", "program": "dft", "known_error": "On metals of V to Ni other than oxides and halides in our tests, it told rightly whether a magnet has a net moment or is an antiferromagnet in 82 of 96, made strong magnets' net moments 14% too large on average, and gave moments to 13 of 22 that have no magnetic order. Its competing phases and elements may have used any of our builds. Put on one zero, their energies agreed within 0.13 meV per atom in nine of ten, but about one magnetic run in fifty ended in another state."}, "notes": ["The moments are spins alone, and a site's is that within a sphere whose radius is about 0.4 of its atom's shortest bond.", "A label such as Pd2 counts that element's sites, in the structure's order.", "r²SCAN puts the magnetic metals Cr, Fe and Co too low in energy beside many of their compounds, so one that has been made can seem unstable, most of all where that element is among its competing phases.", "Plain r²SCAN's moments in the antiferromagnetic metals that we tested were about right where the measured ones are large, but 1 to 2 μB too high where those are about 2 μB or less. Plain r²SCAN also gives moments, small or large, to many metals that have no magnetic order."], "caution": "Some of these results are doubtful; see the notes after them.", "values": {"magnetic_order": "antiferromagnetic", "kind_of_order_is_decided_in_this_method": true, "net_moment_μB_per_formula_unit": 0.0, "site_moments_μB": {"Cr": [3.39, -3.39], "Mn": [4.21, -4.21], "Pd2": [0.18, -0.18], "Pd3": [0.1, -0.1]}, "list_of_orders": [{"order": "the ground state's order (spins opposed in half of the Cr–Mn pairs at 3.89 Å, all of the Cr–Cr pairs at 3.90 Å and none of the Mn–Mn pairs at 3.90 Å)", "energy_meV_per_magnetic_atom": -89}, {"order": "spins opposed in all of the Cr–Mn pairs at 3.89 Å, all of the Cr–Cr pairs at 3.90 Å and all of the Mn–Mn pairs at 3.90 Å", "energy_meV_per_magnetic_atom": -80}, {"order": "spins opposed in half of the Cr–Mn pairs at 3.89 Å, all of the Cr–Cr pairs at 3.90 Å and all of the Mn–Mn pairs at 3.90 Å", "energy_meV_per_magnetic_atom": -69}, {"order": "Cr opposed to Mn (spins opposed in all of the Cr–Mn pairs at 3.89 Å, none of the Cr–Cr pairs at 3.90 Å and none of the Mn–Mn pairs at 3.90 Å)", "energy_meV_per_magnetic_atom": -21}, {"order": "parallel spins", "energy_meV_per_magnetic_atom": 0}]}, "structure": {"cell": {"a": 3.895, "c": 7.81}, "sites": [["Cr", "1a", 0, 0, 0], ["Mn", "1b", 0, 0, 0.5], ["Pd", "1c", 0.5, 0.5, 0], ["Pd", "1d", 0.5, 0.5, 0.5], ["Pd", "4i", 0, 0.5, 0.2489]], "relaxed_in": "r²SCAN", "starting_structure": "a calculated one from the Alexandria database"}, "ground_state": {"method": "r²SCAN", "program": "dft", "energy_above_hull_meV_per_atom": 5}, "notes_on_the_results": {"notes": ["By their coarse meshes of k-points, the list's energies can be several meV off.", "Spins are opposed in all of the Cr–Cr pairs at 3.89 Å and in none of the Mn–Mn pairs at 3.89 Å.", "This is the lowest state found from ten collinear starts. The list's distances and energies, per Cr or Mn atom, are from rougher runs with fewer k-points, on the structure relaxed from parallel spins. With the two compared states relaxed and with the full k-points, this state lies 91 meV per Cr or Mn atom below parallel spins. The list leaves out further states, from −40 up."]}}